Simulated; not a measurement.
{"formula": "K3Pm2TbS6", "space_group": "C2/m", "property": "Bader charges", "method": {"name": "r²SCAN+rVV10, with Bader's analysis of the density", "program": "our DFT code", "known_error": "In our tests on ten compounds of lanthanides with 4f in the core, our DFT code's charge on the lanthanide was 0.03 to 0.08 e higher than VASP's, and no other element's differed by more."}, "notes": ["A Bader charge is not an oxidation state: in a salt it's usually smaller, and in an alloy it also counts how the atoms share the space.", "Our own script averages the atoms' charges, and gives any maximum of the density on a bond between two like atoms of a non-metal or metalloid to those atoms.", "The remaining notes are on the crystal's structure and ground state.", "Pm and Tb are calculated as trivalent, with their 4f electrons held in the core, so those moments and levels are left out. Their PAW files are pslibrary's, regenerated with an added f projector that was set by agreement with VASP.", "The gap in r²SCAN+rVV10 is usually too narrow, but the 4f levels that are left out, above all Pr's and Tb's, can really lie inside a wide gap, and make the real one narrower still."], "structure": {"cell": {"a": 7.111, "b": 12.316, "c": 7.655, "beta": 108.05}, "sites": [["K", "2a", 0, 0, 0], ["K", "4g", 0, 0.3326, 0], ["Pm", "4h", 0, 0.1666, 0.5], ["Tb", "2d", 0, 0.5, 0.5], ["S", "4i", 0.2419, 0, 0.7081], ["S", "8j", 0.2331, 0.3362, 0.708]], "relaxed_in": "r²SCAN+rVV10", "starting_structure": "a calculated one from the Alexandria database"}, "values": {"mean_charges_e": {"K": 0.8, "Pm": 1.95, "Tb": 1.96, "S": -1.38}, "mean_basin_volumes_Å3": {"K": 20.8, "Pm": 18.5, "Tb": 16.4, "S": 33.8}}, "ground_state": {"method": "r²SCAN+rVV10", "program": "our DFT code", "energy_above_hull_meV_per_atom": 2, "magnetic_order_without_4f_moments": "none"}, "run_times": {"this_property": ["Our DFT code, r²SCAN+rVV10 single point with Bader charges (12 atoms, 135 k-points): 12 s on 16 vCPUs (Intel Xeon)."]}}